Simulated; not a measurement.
{"formula": "ScFe2Pd9", "space_group": "P4/mmm", "property": "magnetic moments under pressure", "method": {"name": "r²SCAN, from cells of slightly less and more volume with the shape and atoms relaxed, at 0 K", "program": "dft", "known_error": "In our tests of r²SCAN on three strongly magnetic metals, the net moment's fall with pressure was within 12% of the measured one in two of them, but three times too small in YFe₂, and in 29 crystals whose d ln m/d ln V was 1 or more, another meta-GGA found no magnetic order in half, and typically differed by a factor of two in the rest."}, "notes": ["The remaining notes are on the crystal's structure and ground state.", "r²SCAN puts the magnetic metals Cr, Fe and Co too low in energy beside many of their compounds, so one that has been made can seem unstable, most of all where that element is among its competing phases.", "r²SCAN can give a metal moments that are too large, or that the real one lacks, and can choose the wrong order."], "values": {"log_moment_slope_with_log_volume": 0.16, "hydrostatic_bulk_modulus_GPa": 176}, "structure": {"cell": {"a": 3.9, "c": 11.694}, "sites": [["Sc", "1a", 0, 0, 0], ["Fe", "2g", 0, 0, 0.3365], ["Pd", "1c", 0.5, 0.5, 0], ["Pd", "2e", 0, 0.5, 0.5], ["Pd", "2h", 0.5, 0.5, 0.3369], ["Pd", "4i", 0, 0.5, 0.1747]], "relaxed_in": "r²SCAN", "starting_structure": "a calculated one from the Alexandria database"}, "ground_state": {"method": "r²SCAN", "program": "dft", "energy_above_hull_meV_per_atom": 11, "magnetic_order": "ferromagnetic"}, "notes_on_the_results": {"notes": ["With 2% less and more volume (steps of 0.02 in ln V), and the shape and atoms relaxed, in the same magnetic order, the pressure changes by +3.71 and −3.35 GPa, which is a bulk modulus of 176 GPa. Each 1% of volume changes a by 0.34% and c by 0.33%.", "The integral of the spin density's size, which is 0.84 μB per atom, changes by −0.33% when squeezed and by +0.29% when stretched, so d ln m/d ln V is 0.16. The net moment changes by −0.018 and +0.014 μB per formula unit."]}, "run_times": {"this_property": ["r²SCAN relaxation in a fixed cell, 7 runs (12 atoms, 486 k-points, spin-polarised): from 21 s (1 step) to 40 s (3 steps) on 16 vCPUs (Intel Xeon), summing to 3.3 min."]}}